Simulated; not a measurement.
{"material": "A free film of monoclinic (P2₁/c) Hf0.5Zr0.5O2 with (011) faces, 8 layers of cations thick, at its crystal's own lattice, with 1 × (NH3 taken up) on each face of the cell", "series": ["A free film of monoclinic (P2₁/c) Hf0.5Zr0.5O2 with (011) faces, 8 layers of cations thick, at its crystal's own lattice, with both faces ended alike. What changes is the ending.", "A free film of a compound in the phase monoclinic (P2₁/c) with (011) faces, 8 layers of cations thick, at its crystal's own lattice, with 1 × (NH3 taken up) on each face of the cell. What changes is the compound.", "A free film of monoclinic (P2₁/c) Hf0.5Zr0.5O2 with (011) faces, 8 layers of cations thick, at its crystal's own lattice, with n × (NH3 taken up) on each face of the cell. What changes is the number n.", "A free film of Hf0.5Zr0.5O2 with faces that come from the fluorite cube's {110}, 8 layers of cations thick, at its crystal's own lattice, with 1 × (NH3 taken up) on each face of the cell. What changes is the phase and its face."], "method": "Plane-wave PAW DFT in VASP 6.6.1, with static nuclei and a 600 eV cutoff, on a neutral periodic film of Zr8Hf8O32H6N2 with 14 Å of vacuum and a dipole correction. It was cut from the crystal's r²SCAN+rVV10 structure (indexed on a cell of 5.107, 5.209 and 5.268 Å at 90.0°, 99.2° and 90.0°), with a face of 5.107 × 7.409 Å at 83.5°. Hf and Zr fill alternate planes, which cross the film. Energies are on a 3×1 k-mesh that is shifted off Γ. Levels are on a 2×2 one with Γ, which can miss a band's edge, and so are HSE06's energies, as differences from r²SCAN+rVV10's. One-shot HSE06 is HSE06's energy and levels on r²SCAN+rVV10's orbitals, without self-consistency. There is no vibrational energy, substrate or electrode. The learned potential PET-MAD, with an electrostatic term of ours, relaxed 966 arrangements of a face on 1 cut of the crystal, with the inside held, and then 46 whole films. With its steps, r²SCAN+rVV10 relaxed 4 structures, and this is the lowest that keeps the phase. The others ended +0.00, +0.11 and +0.32 eV from it. No larger cell was searched, and no other phase unless the film fell into it. Every atom was free, with no symmetry. The other functionals' values are single points on that structure and on its crystal's. By our own marks, a film keeps its phase if at most a twentieth of its middle layers' bonds break, as few are new, and as vectors they lie within 0.42 Å of the crystal's on average. A bond that moves by over 1.2 Å counts as broken.", "known_errors": ["r²SCAN+rVV10's adsorption energies of water, with no vibrations, against 10 heats measured on oxides' powders: 39% off on average (our mark is 25%), and 10 are too large in size; the changes between them are 59% off (mark 50%), and 26 of 33 go the right way. This missed our marks.", "r²SCAN+rVV10's adsorption energies of water and ammonia, with no vibrations, against 6 from thermal desorption off single faces of TiO2 and MgO: 24% off on average (our mark is 25%), and 5 are too large in size; the changes between them are 40% off (mark 50%), and 6 of 6 go the right way. This met our marks.", "r²SCAN+rVV10's surface energies with water, against 7 measured on powders: 62% off on average (our mark is 25%), and 0 are too large in size; the changes between them are 92% off (mark 50%), and 13 of 17 go the right way. This missed our marks.", "The crystals' ionisation energies in HSE06, one-shot or self-consistent, against 9 from photoemission on oxides and GaN: 7% off on average (our mark is 10%), and 3 are too large in size; the changes between them are 71% off (mark 50%), and 24 of 27 go the right way. This missed our marks.", "A search with twice the effort, from another seed, found a lower form, by over 0.02 J/m², in 3 of 34 films with an ending or moved ions that keep their phase. The largest gain was 0.09 J/m², or 8% of their mean surface energy.", "The records give the forms so found, but a film with no such start may have missed as much.", "With hydrogen on the faces, the levels depend on which of several nearly tied arrangements is lowest. In 33 of our first 94 watered films with several forms, those within 0.1 eV of each other differed by over 0.5 eV in the vacuum's step, and by up to 1.9 eV, or 30% of an ionisation energy.", "In PBEsol, Quantum ESPRESSO's energies for each area differ from VASP's by 1.1% on average, in 82 of our bare films.", "On average over the 306 of our bare Hf0.5Zr0.5O2 films that had both, one-shot HSE06 differs from self-consistent HSE06 by 0.2% in the energy for each area, +0.05 eV (+0.6%) in the ionisation energy and +0.13 eV (+2.4%) in the gap."], "thickness_at_the_crystal's_density_nm": 1.47, "r²SCAN+rVV10_phase": "Of the 78 bonds that its middle has as cut, it has broken 0, and it has made 0 new. As vectors they lie 0.08 Å from the crystal's. The coordination there is 6.7. So it keeps its phase.", "energies": {"about": "The film's energy over that of its crystal and the gases, for the area of its two faces, so it's their mean. The cell takes up 2 NH3, as free molecules at 0 K.", "surface_energy_J_per_m2": {"r²SCAN+rVV10": 1.122, "r²SCAN": 0.957, "PBEsol": 0.88, "LDA": 0.947, "one-shot HSE06": 0.857, "spread_as_percent_of_the_main_value": 24}, "the_compound's_usual_phase": "monoclinic (P2₁/c)", "the_film's_energy_over_that_phase's_crystal_and_the_gases_meV_per_cation": {"r²SCAN+rVV10": 329.0, "r²SCAN": 280.6, "PBEsol": 258.1, "LDA": 277.7, "one-shot HSE06": 251.3}, "coverage": "2.66 × (NH3 taken up) per nm²", "energy_of_the_change_from_the_bare_film_eV": {"for": "each (NH3 taken up)", "r²SCAN+rVV10": -1.798, "r²SCAN": -1.665, "PBEsol": -1.593, "LDA": -1.901, "one-shot HSE06": -1.619, "methods_agree_on_the_sign": "yes"}}, "r²SCAN+rVV10_stress": {"about": "The film's stress beyond its crystal's, as the mean of its two faces. It's positive where a face would shrink, and x is along the cell's first axis.", "surface_stress_N_per_m": {"xx": -2.56, "yy": 1.72, "xy": 0.02}}, "levels_eV": {"the_top's_vacuum_over_the_bottom's": {"r²SCAN+rVV10": 0.03, "r²SCAN": 0.03, "PBEsol": 0.04, "LDA": 0.03}, "about_the_edges": "Against the vacuum beside each face. The film's own edges are its last filled and first empty levels, wherever in the film they lie. The crystal's edges are those of the bulk, placed by the mean potential at the middle layers' cations, so they leave out surface states and confinement.", "the_film's_own_edges": {"r²SCAN+rVV10": {"top": {"ionisation_energy": 5.99, "electron_affinity": 1.78}, "bottom": {"ionisation_energy": 5.96, "electron_affinity": 1.74}, "gap": 4.21}, "one-shot HSE06": {"top": {"ionisation_energy": 6.68, "electron_affinity": 1.32}, "bottom": {"ionisation_energy": 6.65, "electron_affinity": 1.29}, "gap": 5.36}}, "the_crystal's_edges": {"r²SCAN+rVV10": {"top": {"ionisation_energy": 6.15, "electron_affinity": 1.89}, "bottom": {"ionisation_energy": 6.12, "electron_affinity": 1.86}, "gap": 4.27}, "one-shot HSE06": {"top": {"ionisation_energy": 6.89, "electron_affinity": 1.44}, "bottom": {"ionisation_energy": 6.85, "electron_affinity": 1.41}, "gap": 5.45}}, "change_in_the_crystal's_ionisation_energy_from_the_bare_film_as_the_faces'_mean": {"r²SCAN+rVV10": -0.17, "one-shot HSE06": -0.17, "methods_agree_on_the_sign": "yes"}}, "r²SCAN+rVV10_structure": {"about": "Coordinations are Hoppe's effective ones, with their weighted bond lengths. An anion's charge is Bader's, with its hydrogens'. A face's anions are those down to 1.2 Å under its outer layer of cations.", "space_group_within_0.05_A": "P1", "its_cut_leaves_two_like_faces": true, "the_crystal": {"coordination": 6.7, "bond_A": 2.134, "bader_charge_e": 2.66, "anions": ["4 O on 3 cations at 2.09 Å, -1.31 e", "4 O on 4 cations at 2.20 Å, -1.36 e"]}, "layers_of_cations_from_the_top": {"coordination": [5.8, 6.6, 6.8, 6.7, 6.7, 6.8, 6.5, 5.8], "bond_A": [2.096, 2.134, 2.131, 2.132, 2.132, 2.132, 2.133, 2.095], "bader_charge_e": [2.63, 2.65, 2.66, 2.66, 2.66, 2.66, 2.65, 2.63]}, "spacings_between_them_A": [1.409, 2.203, 1.517, 2.162, 1.516, 2.205, 1.412], "their_changes_from_the_crystal's_percent": [-8.4, 2.8, -1.3, 0.9, -1.4, 2.9, -8.2], "each_face's_anions_and_any_foreign_ones_inside": {"top": ["1 NH2 on 2 cations at 2.29 Å, -0.60 e", "4 O on 3 cations at 2.11 Å, -1.32 e", "1 OH on 1 cation at 1.95 Å, -0.66 e"], "bottom": ["1 NH2 on 2 cations at 2.31 Å, -0.60 e", "4 O on 3 cations at 2.11 Å, -1.32 e", "1 OH on 1 cation at 1.96 Å, -0.66 e"]}, "cell_A": [[5.107, 0.0, 0.0], [0.842, 7.361, 0.0], [0.0, 0.0, 32.4]], "fractional_positions": {"H": "0.5874 0.8884 0.7837; 0.2634 0.6110 0.7353; 0.1504 0.4135 0.7309; 0.7761 0.0975 0.2701; 0.6560 0.9026 0.2653; 0.3514 0.6179 0.2163", "O": "0.5169 0.9007 0.7565; 0.8488 0.1231 0.7006; 0.7619 0.6312 0.6954; 0.3832 0.1584 0.6782; 0.2701 0.8314 0.6717; 0.9234 0.3626 0.6424; 0.8141 0.8782 0.6399; 0.4301 0.4759 0.6348; 0.3289 0.0081 0.5949; 0.9539 0.6204 0.5900; 0.8506 0.1410 0.5844; 0.4928 0.6608 0.5600; 0.3612 0.3387 0.5553; 0.9962 0.8658 0.5307; 0.8958 0.3848 0.5265; 0.5166 0.9927 0.5206; 0.4126 0.5147 0.4804; 0.0381 0.1233 0.4762; 0.9366 0.6466 0.4710; 0.5778 0.1668 0.4463; 0.4453 0.8444 0.4417; 0.0825 0.3717 0.4173; 0.9803 0.8868 0.4126; 0.6014 0.5005 0.4061; 0.5012 0.0316 0.3668; 0.1195 0.6295 0.3624; 0.0085 0.1495 0.3597; 0.6676 0.6737 0.3293; 0.5495 0.3481 0.3244; 0.1700 0.8823 0.3064; 0.0830 0.3836 0.3015; 0.4095 0.6077 0.2443", "N": "0.2678 0.4981 0.7174; 0.6534 0.0153 0.2832", "Hf": "0.6005 0.9111 0.6979; 0.0709 0.6223 0.6539; 0.6826 0.4172 0.5856; 0.1624 0.1273 0.5393; 0.7650 0.9220 0.4726; 0.2455 0.6327 0.4251; 0.8523 0.4270 0.3575; 0.3174 0.1418 0.3151", "Zr": "0.6159 0.3679 0.6874; 0.0811 0.0827 0.6444; 0.6870 0.8766 0.5767; 0.1690 0.5871 0.5293; 0.7703 0.3822 0.4626; 0.2510 0.0916 0.4166; 0.8616 0.8862 0.3480; 0.3313 0.5962 0.3032"}}, "run_times": ["a crystal's r²SCAN+rVV10 relaxation in VASP, with steps from PET-MAD (12 atoms): 255 s on 16 vCPUs (AMD EPYC).", "a search of the faces with the learned potential PET-MAD, 5 runs (48 to 56 atoms): 185 to 644 s each on 16 vCPUs (AMD EPYC, Intel Xeon).", "a film's r²SCAN+rVV10 relaxation in VASP, with steps from PET-MAD, 5 runs (48 to 56 atoms): 394 to 1,710 s each on 16 vCPUs (AMD EPYC, Intel Xeon).", "relaxations with the learned potential PET-MAD, 3 runs (48 to 56 atoms): 29 to 43 s each on 8 vCPUs (AMD EPYC, Intel Xeon).", "a film's single points in VASP, in r²SCAN+rVV10, r²SCAN, PBEsol and the LDA, with Bader's charges by critic2, 2 runs (48 to 56 atoms): 848 to 1,110 s each on 16 vCPUs (AMD EPYC).", "a film's one-shot HSE06 single point in VASP, after one in r²SCAN+rVV10, 2 runs (48 to 56 atoms): 749 to 1,067 s each on 16 vCPUs (AMD EPYC).", "a crystal's single points in VASP, in r²SCAN+rVV10, r²SCAN, PBEsol and the LDA, with Bader's charges by critic2 (12 atoms): 194 s on 8 vCPUs (Intel Xeon).", "a crystal's one-shot HSE06 single point in VASP, after one in r²SCAN+rVV10, 2 runs (12 atoms): 210 to 284 s each on 8 vCPUs (AMD EPYC).", "a crystal's single points in VASP, in r²SCAN+rVV10, r²SCAN, PBEsol and the LDA, with Bader's charges by critic2 (12 atoms): 322 s on 16 vCPUs (AMD EPYC).", "a film's HSE06 single point in VASP, after one in r²SCAN+rVV10 (48 atoms): 6,863 s on 32 vCPUs (AMD EPYC).", "a crystal's HSE06 single point in VASP, after one in r²SCAN+rVV10 (12 atoms): 754 s on 32 vCPUs (Intel Xeon).", "a molecule's r²SCAN+rVV10 relaxation in VASP, and its single points in the other functionals (4 atoms): 344 s on 16 vCPUs (Intel Xeon)."]}